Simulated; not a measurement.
{"formula": "IrTe6Br3", "space_group": "R-3c", "property": "point defect", "of": {"defect": "Cl on Br's site"}, "method": {"name": "HSE06 supercell at one k-point, with the atoms held where r²SCAN+rVV10 left them after a search in PBEsol, and corrected for its size", "program": "VASP 6.6.1, with our DFT code for the band gap and the permittivities, and pydefect 0.10.1 for the correction", "known_error": "This sort of defect wasn't checked systematically, but donors' levels deeper than 0.1 eV were 0.3 eV from measured ones on average, and anion vacancies' 0.5 eV."}, "notes": ["Charges from +2 to −2 were calculated, in a supercell of 60 atoms whose images lie 9.8 Å apart. There, at one mean-value k-point, away from Γ, VASP relaxed 15 defect structures with PBEsol, and then, with r²SCAN+rVV10, the best at each charge that the defect held. A relaxation stops, often at its first step in the second functional, once it is predicted to gain under 4 meV more in the first or 8 meV in the second, and that gain is counted. One that runs out of steps may have up to 50 meV left. The size correction (after Kumagai and Oba) uses a static permittivity of 13 to 44 by axis.", "An electron that might trap itself beside it wasn't sought. Only the nearest neighbours are listed, so longer bonds may be left out.", "The remaining notes are on the crystal's structure and ground state.", "In our tests on compounds of Rh, Ir, Pd, Pt or Au with oxygen or a halogen, the gap in r²SCAN+rVV10 was typically 30 to 50% narrower than HSE06's, which may itself be too wide.", "With spin–orbit coupling a gap in r²SCAN+rVV10 is usually too narrow, so it needn't be nearer the real one than the gap without."], "caution": "The crystal's structure or ground state is in some doubt; see the notes after the results.", "values": {"host_band_gap_eV": 1.67, "stable_charges": [0], "transition_levels": []}, "structure": {"cell": {"a": 14.773, "c": 9.832}, "sites": [["Ir", "6a", 0, 0, 0.25], ["Te", "36f", 0.0746, 0.1715, 0.0951], ["Br", "18e", 0.7296, 0, 0.25]], "relaxed_in": "r²SCAN+rVV10", "starting_structure": "a calculated one from the Materials Project"}, "ground_state": {"method": "r²SCAN+rVV10", "program": "our DFT code", "energy_above_hull_meV_per_atom": 0, "magnetic_order": "none"}, "notes_on_the_results": {"notes": ["VASP then ran HSE06 on one of the defect's structures and on the perfect cell, with the atoms held. Those are the states that were stable in r²SCAN or might become so, and the hybrid hasn't tested any other charge. The valence-band top is the perfect cell's highest level, moved by r²SCAN's step from its k-point to the true top, and the gap of 1.7 eV is HSE06's by our DFT code. These values leave out spin–orbit coupling, which narrows the ground state's gap by 0.32 eV.", "The defect is neutral at every Fermi level, with no level found in the gap. No positive state was found to be stable in the gap. No negative state was found to be stable in the gap.", "Counting from the valence-band top, the study from r²SCAN+rVV10's energies, in the same gap, has no level in the gap.", "At a charge of 0, it has 2 Te at 2.81 Å, where Br had 2 Te at 2.93 Å.", "The remaining notes are on the crystal's structure and ground state.", "The ground state's band edges weren't searched for again with spin–orbit coupling, so its gap with that may be too wide."]}, "run_times": {"this_property": ["Our DFT code, r²SCAN single point, 2 runs (20 atoms): 15 s (3×3×3 k-mesh) and 26 s (4×4×4 k-mesh) on 4 vCPUs (AMD EPYC).", "Our DFT code, r²SCAN single point with band energies, 2 runs (20 atoms, 3×3×3 k-mesh): 13 s (bands at 21 k-points) and 18 s (bands at 37 k-points) on 16 vCPUs (AMD EPYC).", "Our DFT code, r²SCAN single point with band energies (20 atoms, 28 k-points, bands at 4 k-points): 24 s on 4 vCPUs (AMD EPYC).", "Our DFT code, HSE06 single point with band energies (20 atoms, 3×3×3 k-mesh, bands at 2 k-points): 3.2 min on 16 vCPUs (AMD EPYC).", "Our DFT code, r²SCAN DFPT Γ-point phonons, permittivity and Born charges with their ground state (20 atoms, 54 k-points, further k-points of its own for the field's response): 4.2 min on 16 vCPUs (AMD EPYC).", "Our DFT code, r²SCAN DFPT Γ-point phonons with their ground state (20 atoms, 175 k-points): 4.8 min on 16 vCPUs (AMD EPYC).", "pydefect, finite-size charge corrections, 14 runs: 3 to 6 s each on 4 vCPUs (AMD EPYC), summing to 47 s.", "Its runs, timed or not, include those on the perfect crystal, and the semilocal search for the defect's structures."]}}